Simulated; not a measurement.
{"material": "amorphous SiO₂/largely crystalline HfO₂ with an oxide layer of 50% Ga and 50% Sr", "family": "dipole layers between amorphous silica and largely crystalline hafnia", "design": {"dopant": "Sr", "codopant": "Ga", "share": 50}, "added_cations_1e14_per_cm2": {"Ga": 3.63, "Sr": 3.63}, "method": "Learned potentials made this structure. NEP89 quenched the two films, and PET-MAD relaxed them, and then, with every mass set to 25 u, melted the middle of the stack at 5000 K, held it at 3200 K for 4.5 ps, cooled it to 1400 K in 9 ps and then to 100 K, and relaxed it. r²SCAN at 500 eV (PAW, Γ point, dipole correction) then relaxed it for up to 12 steps, towards 0.12 eV/Å. Atoms tagged 0 stayed where the potentials put them, and those tagged 2 moved as one body. The undoped stacks' and crystalline oxides' values were calculated beforehand in the DFT code, with the same PAW files. A threshold shift is the vacuum step of a blank, which is the same stack with a layer of HfO₂, less this stack's.", "check_against_measurements": "This method missed its check: for six elements, differences between mean shifts were 0.32 V off, where 0.25 was allowed and predicting no change gives 0.44. That supports a large change's direction, and not its size. The other quantities are unchecked. No measured shift was compared for Ga. Measured with Sr alone, in other stacks: the most negative of five caps of unknown dose (Kirsch et al., Applied Physics Letters, 2008), whose shifts were 0.25 to 0.6 V in size (Sivasubramani et al., VLSI Symposium 2007).", "limits": "There is no silicon channel, gate metal or fixed charge, and the layer was put at the interface by hand. The potentials have no explicit long-range electrostatics. PET-MAD's energies favour large dipoles more than r²SCAN's do, so it probably exaggerates differences between layers. The slab's free faces can set its gap. The melt's height is fixed by an assumed volume for each oxide, which the added thickness mostly repeats.", "note": "This is one small glass. Its step scatters from glass to glass by 0.6 to 1.2 V, depending on the layer, so only the mean of many is a prediction. A state's shares are as the DFT code divides it among the atoms, and another division would give other shares.", "zero_of_the_shifts": "The blank only adds HfO₂ to HfO₂, which should shift nothing, yet its vacuum step lies 0.26 ± 0.05 V from that of the stack with no layer, for an unknown cause. So the zero of these shifts is unsure by about that much, and those from the blank were mostly more negative than the measured ones.", "threshold_shift_of_all_cells_V": {"mean": -0.615, "standard_error": 0.08, "cells": 128, "mean_from_the_stack_with_no_layer": -0.35}, "r2SCAN": {"vacuum_step_hafnia_less_silica_eV": -1.639, "slab_gap_eV": 3.803, "highest_filled_state_shares": {"O": 0.94, "Si": 0.05, "Hf": 0.0, "Ga": 0.0, "Sr": 0.01}, "lowest_empty_state_shares": {"O": 0.49, "Si": 0.01, "Hf": 0.35, "Ga": 0.14, "Sr": 0.02}, "threshold_shift_V": -0.185, "largest_force_left_eV_per_angstrom": 0.199, "dopants": {"Ga": {"effective_coordination_number": 3.89, "oxygen_bond_angstrom": 1.852, "share_of_its_oxygens_on_Si": 0.2, "share_of_its_oxygens_on_Hf": 0.73}, "Sr": {"effective_coordination_number": 4.84, "oxygen_bond_angstrom": 2.523, "share_of_its_oxygens_on_Si": 0.59, "share_of_its_oxygens_on_Hf": 0.41}}, "Si_O_Si_bridges": 44, "oxygens_on_one_Si": 8, "O_O_bonds": 0}, "structure_from_the_learned_potentials": {"cell_angstrom": [10.5, 10.5, 29.0], "elements": "O Si O O O O O O Si Si O O O Si O O O Si O O Si O O O Si Si O Si Si Si Si O O O O O O Si Si O Si O Si O O O O O Si Si O O O Si O O O Si O O Si O Si O O Si Si O O O O O Hf O O O Hf O O O O O O O O O Hf O Hf O O O O O O O Hf O O O O O Hf O Hf O O O Hf O Hf Hf Hf O O O Hf O Hf Hf O O O Hf Hf O Hf O Hf O O Hf O O O Hf O Hf Hf Hf O Hf O O O Ga O Sr Ga O O O Sr Ga O O Sr O Sr O O Ga", "tags": "110000110001111101010001101100011000100010010101110001001001010101101000212111222211222212122122111221111212222212121111211221222122111112122111111111111111111111", "positions_angstrom": [[0.012, 4.123, 12.398], [0.798, 1.152, 9.524], [7.84, 9.416, 5.869], [8.157, 5.403, 7.659], [1.144, 0.239, 6.116], [3.814, 4.537, 5.856], [5.903, 8.863, 10.576], [6.419, 0.925, 10.059], [5.002, 1.686, 6.392], [2.759, 5.348, 6.819], [5.724, 2.92, 5.646], [3.897, 1.431, 11.663], [4.049, 10.357, 9.579], [3.218, 0.041, 10.993], [5.586, 7.254, 12.643], [6.977, 2.156, 13.703], [7.448, 3.324, 9.167], [9.2, 4.948, 11.779], [1.737, 1.59, 8.238], [2.117, 0.06, 14.959], [8.158, 5.497, 6.031], [0.932, 2.723, 5.918], [3.029, 6.828, 6.238], [9.232, 4.804, 10.148], [8.783, 7.824, 11.5], [9.995, 9.21, 8.922], [9.741, 8.556, 10.382], [1.195, 3.08, 11.919], [6.322, 9.556, 6.435], [4.019, 7.942, 6.853], [8.679, 4.283, 8.709], [5.263, 6.042, 10.222], [7.566, 7.018, 10.751], [1.177, 5.092, 6.718], [6.14, 9.698, 8.053], [0.122, 8.522, 5.873], [1.574, 2.233, 13.272], [4.744, 5.787, 8.715], [5.435, 4.437, 6.1], [9.903, 0.354, 8.971], [5.988, 7.263, 11.11], [5.652, 0.36, 5.775], [0.051, 3.935, 6.496], [5.129, 3.679, 12.594], [9.838, 3.474, 7.891], [4.963, 3.214, 10.077], [8.956, 8.503, 7.909], [1.681, 0.184, 10.481], [1.802, 1.637, 14.793], [6.122, 2.387, 9.302], [4.578, 7.365, 8.29], [5.369, 8.294, 6.021], [9.338, 4.465, 5.542], [6.581, 3.656, 13.4], [8.583, 6.984, 5.631], [2.973, 9.179, 6.763], [0.515, 2.366, 10.597], [1.333, 9.26, 6.72], [5.412, 1.902, 7.937], [2.648, 3.711, 11.47], [9.041, 8.372, 6.287], [3.428, 9.426, 12.067], [1.845, 1.586, 6.618], [8.223, 8.787, 12.642], [5.596, 4.886, 7.662], [4.147, 3.039, 11.483], [5.624, 10.04, 9.518], [3.397, 1.702, 6.209], [0.281, 1.725, 15.483], [3.217, 5.222, 8.402], [0.969, 8.95, 8.276], [6.674, 5.241, 5.402], [6.558, 7.722, 23.172], [1.456, 2.38, 19.504], [0.015, 5.983, 23.546], [2.115, 7.787, 17.977], [8.249, 9.464, 18.27], [9.438, 2.274, 19.91], [2.457, 9.479, 23.593], [5.262, 9.471, 23.542], [2.775, 4.224, 21.769], [0.056, 4.235, 21.582], [4.185, 9.464, 19.977], [6.722, 5.915, 19.83], [2.457, 5.974, 23.587], [8.031, 0.725, 21.781], [6.557, 0.722, 23.169], [7.703, 9.476, 23.599], [0.284, 4.097, 19.394], [0.062, 0.726, 21.585], [4.795, 8.666, 17.567], [0.007, 2.487, 23.536], [2.781, 0.724, 21.778], [2.78, 2.487, 15.787], [5.312, 7.716, 21.584], [8.034, 7.729, 21.788], [3.051, 9.513, 18.355], [4.196, 6.136, 19.664], [6.663, 2.754, 19.627], [5.304, 4.221, 21.576], [2.451, 2.478, 23.588], [4.136, 2.489, 19.833], [5.638, 0.958, 19.514], [9.434, 9.52, 19.994], [2.832, 2.436, 17.877], [0.064, 7.74, 21.593], [1.451, 5.801, 19.394], [8.028, 4.23, 21.776], [3.895, 5.973, 22.059], [7.698, 2.476, 23.587], [9.146, 5.979, 22.072], [1.307, 4.228, 23.165], [2.559, 5.82, 17.459], [5.31, 0.718, 21.581], [1.516, 9.447, 19.793], [5.26, 5.967, 23.538], [5.641, 7.74, 19.471], [1.147, 6.117, 16.074], [0.557, 7.619, 19.555], [8.158, 5.929, 18.236], [5.256, 2.474, 23.535], [7.188, 7.659, 18.172], [4.107, 4.073, 17.691], [1.313, 7.729, 23.176], [1.308, 0.728, 23.17], [4.075, 6.176, 16.147], [3.897, 9.475, 22.064], [7.703, 5.972, 23.597], [9.141, 2.479, 22.062], [6.543, 4.756, 17.61], [0.013, 9.487, 23.556], [3.892, 2.475, 22.058], [1.8, 0.518, 17.744], [7.534, 9.356, 16.337], [6.667, 9.625, 19.608], [5.76, 10.106, 16.493], [9.781, 0.305, 17.76], [6.553, 4.223, 23.164], [0.359, 0.611, 19.476], [9.15, 9.479, 22.076], [2.782, 7.727, 21.78], [5.383, 4.408, 19.4], [9.167, 3.936, 17.989], [9.467, 5.896, 19.872], [9.534, 6.501, 12.197], [10.271, 7.334, 16.273], [4.42, 0.777, 17.822], [6.397, 0.049, 12.694], [8.15, 2.454, 18.568], [8.8, 6.182, 16.191], [0.078, 8.895, 15.501], [1.454, 4.0, 17.634], [7.229, 7.378, 14.433], [5.304, 4.848, 16.22], [7.172, 0.954, 17.944], [5.266, 9.677, 14.729], [10.207, 4.113, 15.623], [6.335, 4.628, 14.727], [3.234, 8.478, 14.104], [7.836, 4.45, 12.555], [9.75, 7.792, 18.054], [0.442, 0.011, 16.217]]}, "structure_after_r2SCAN": {"cell_angstrom": [10.5, 10.5, 29.0], "elements": "O Si O O O O O O Si Si O O O Si O O O Si O O Si O O O Si Si O Si Si Si Si O O O O O O Si Si O Si O Si O O O O O Si Si O O O Si O O O Si O O Si O Si O O Si Si O O O O O Hf O O O Hf O O O O O O O O O Hf O Hf O O O O O O O Hf O O O O O Hf O Hf O O O Hf O Hf Hf Hf O O O Hf O Hf Hf O O O Hf Hf O Hf O Hf O O Hf O O O Hf O Hf Hf Hf O Hf O O O Ga O Sr Ga O O O Sr Ga O O Sr O Sr O O Ga", "tags": "110000110001111101010001101100011000100010010101110001001001010101101000212111222211222212122122111221111212222212121111211221222122111112122111111111111111111111", "positions_angstrom": [[0.107, 4.114, 12.335], [0.786, 1.155, 9.485], [7.84, 9.416, 5.869], [8.157, 5.403, 7.659], [1.144, 0.239, 6.116], [3.814, 4.537, 5.856], [5.909, 8.872, 10.566], [6.422, 0.917, 10.044], [5.002, 1.686, 6.392], [2.759, 5.348, 6.819], [5.724, 2.92, 5.646], [3.883, 1.219, 11.632], [4.026, 10.321, 9.493], [3.162, -0.116, 10.9], [5.589, 7.202, 12.578], [7.424, 2.218, 13.789], [7.448, 3.324, 9.167], [9.301, 4.939, 11.693], [1.737, 1.59, 8.238], [1.916, -0.368, 14.625], [8.158, 5.497, 6.031], [0.932, 2.723, 5.918], [3.029, 6.828, 6.238], [9.32, 4.846, 10.079], [8.815, 7.807, 11.428], [9.995, 9.21, 8.922], [9.812, 8.508, 10.354], [1.233, 3.004, 11.82], [6.322, 9.556, 6.435], [4.019, 7.942, 6.853], [8.679, 4.283, 8.709], [5.282, 6.025, 10.21], [7.583, 7.015, 10.688], [1.177, 5.092, 6.718], [6.14, 9.698, 8.053], [0.122, 8.522, 5.873], [1.475, 1.964, 13.033], [4.744, 5.787, 8.715], [5.435, 4.437, 6.1], [9.903, 0.354, 8.971], [6.005, 7.269, 11.051], [5.652, 0.36, 5.775], [0.051, 3.935, 6.496], [5.325, 3.223, 12.546], [9.838, 3.474, 7.891], [4.932, 3.148, 10.063], [8.956, 8.503, 7.909], [1.635, 0.19, 10.448], [1.732, 1.257, 14.505], [6.125, 2.379, 9.286], [4.578, 7.365, 8.29], [5.369, 8.294, 6.021], [9.338, 4.465, 5.542], [6.77, 3.569, 13.28], [8.583, 6.984, 5.631], [2.973, 9.179, 6.763], [0.511, 2.425, 10.476], [1.333, 9.26, 6.72], [5.412, 1.902, 7.937], [2.741, 3.591, 11.527], [9.041, 8.372, 6.287], [3.243, 9.111, 11.784], [1.845, 1.586, 6.618], [8.246, 8.81, 12.512], [5.596, 4.886, 7.662], [4.188, 2.81, 11.472], [5.603, 10.037, 9.503], [3.397, 1.702, 6.209], [0.18, 1.359, 15.108], [3.217, 5.222, 8.402], [0.969, 8.95, 8.276], [6.674, 5.241, 5.402], [6.576, 7.42, 22.619], [1.449, 2.14, 19.093], [0.033, 5.681, 22.992], [2.037, 7.529, 17.381], [8.255, 9.114, 17.695], [9.44, 1.939, 19.341], [2.474, 9.177, 23.04], [5.279, 9.169, 22.989], [2.793, 3.922, 21.216], [0.074, 3.933, 21.029], [4.194, 9.124, 19.42], [6.727, 5.66, 19.303], [2.475, 5.672, 23.033], [8.049, 0.423, 21.228], [6.575, 0.42, 22.616], [7.721, 9.174, 23.045], [0.291, 3.812, 18.862], [0.08, 0.424, 21.032], [4.754, 8.442, 16.944], [0.025, 2.184, 22.983], [2.799, 0.422, 21.224], [2.791, 2.065, 15.406], [5.33, 7.414, 21.03], [8.052, 7.427, 21.234], [3.032, 9.223, 17.817], [4.196, 5.862, 19.12], [6.682, 2.483, 19.122], [5.322, 3.919, 21.023], [2.469, 2.176, 23.034], [4.16, 2.217, 19.315], [5.697, 0.678, 19.002], [9.444, 9.186, 19.433], [2.845, 2.16, 17.49], [0.082, 7.438, 21.04], [1.441, 5.537, 18.852], [8.046, 3.928, 21.222], [3.913, 5.671, 21.506], [7.716, 2.174, 23.034], [9.164, 5.677, 21.518], [1.325, 3.926, 22.612], [2.505, 5.53, 16.942], [5.328, 0.416, 21.028], [1.526, 9.128, 19.288], [5.278, 5.665, 22.984], [5.627, 7.452, 18.901], [1.142, 5.756, 15.509], [0.528, 7.355, 18.998], [8.167, 5.628, 17.717], [5.274, 2.172, 22.981], [7.133, 7.338, 17.527], [4.097, 3.845, 17.19], [1.331, 7.427, 22.622], [1.326, 0.426, 22.617], [4.022, 5.99, 15.685], [3.915, 9.173, 21.511], [7.721, 5.67, 23.043], [9.159, 2.177, 21.509], [6.555, 4.427, 17.133], [0.031, 9.185, 23.003], [3.91, 2.173, 21.504], [1.896, 0.322, 17.431], [7.503, 9.178, 15.783], [6.673, 9.316, 19.022], [5.738, 9.97, 16.035], [9.892, -0.209, 17.18], [6.571, 3.921, 22.611], [0.395, 0.308, 18.926], [9.168, 9.177, 21.523], [2.8, 7.425, 21.227], [5.397, 4.133, 18.884], [9.162, 3.658, 17.478], [9.467, 5.617, 19.343], [9.543, 6.487, 12.162], [10.274, 6.93, 15.709], [4.48, 0.549, 17.359], [6.718, 0.176, 12.598], [8.144, 2.204, 18.037], [8.805, 5.779, 15.693], [-0.364, 8.446, 14.784], [1.451, 3.691, 17.134], [7.395, 7.22, 14.214], [5.259, 4.685, 15.824], [7.246, 0.679, 17.441], [5.158, 9.858, 14.27], [10.063, 3.709, 15.05], [6.354, 4.685, 14.387], [3.497, 8.074, 13.762], [7.924, 4.375, 12.355], [9.713, 7.436, 17.478], [0.147, -0.476, 15.46]]}, "run_times": ["melt and quench of 2 cells with the learned potential PET-MAD, 64 runs (162 atoms): 2,303 to 5,479 s each on 4 vCPUs (AMD EPYC, Intel Xeon).", "r²SCAN relaxation, 128 runs (162 atoms): 106 to 926 s each on 16 vCPUs (AMD EPYC, Intel Xeon).", "HSE06 single point, 4 runs (162 atoms): 407 to 569 s each on 16 vCPUs (AMD EPYC)."]}